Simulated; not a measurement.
{"formula": "CoPt3", "space_group": "Pm-3m", "property": "the elastic constants, and the bulk, shear and Young's moduli", "method": {"name": "small strains, starting from the crystal as relaxed in PBE", "program": "our DFT code", "run_in": "PBE", "as_run": ["Our DFT code strained the relaxed crystal, in PBE."], "in_general": "The cell is strained slightly along each independent direction, its atoms are relaxed, and the elastic constants are read from the stresses, in the ground state's own method and magnetic order. The moduli are Hill's means for a dense polycrystal at 0 K. They say how a perfect crystal gives at first, and nothing of when it yields or breaks. Our DFT code, VASP or ABINIT gives the forces and stresses, and our own scripts fit the constants to them. Outside our DFT code they also relax the atoms, and they correct VASP's stress for its cutoff."}, "notes": ["Our DFT code strained the relaxed crystal, in PBE."], "values": {"bulk_modulus_in_GPa": 231, "shear_modulus_in_GPa": 91, "Young's_modulus_in_GPa": 242}, "structure": {"cell": {"a": 3.886}, "sites": [["Co", "1a", 0, 0, 0], ["Pt", "3c", 0, 0.5, 0.5]], "relaxed_in": "PBE", "starting_structure": "a measured one from the Crystallography Open Database"}, "notes_on_the_results": {"notes": ["Elastic constants in GPa (atoms relaxed under strains of about 2%, averaged over magnetic domains): C₁₁ = 322, C₁₂ = 186, C₄₄ = 111.", "A polycrystal, by Hill's mean: bulk modulus 231 GPa, shear modulus 91.2 GPa, Young's modulus 242 GPa, Poisson's ratio 0.33."]}, "run_times": {"this_calculation": ["Our DFT code, PBE relaxation in a fixed cell for the elastic constants, 5 runs (8 atoms, 2,601 k-points, spin-polarised, 1 step): 22 to 90 s each on 16 vCPUs, summing to 4.8 min."]}}